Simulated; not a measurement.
{"reaction": "AsMe2(NHMe) → AsMe2 + NHMe", "what": "Loss of NHMe from dimethyl(methylamino)arsine as a radical, in the gas", "ligands": {"Me": "methyl", "NHMe": "methylamido"}, "about": "Each species is calculated as one uncharged molecule in vacuum, in its lowest form found, whatever its form in a real solid, liquid or vapour. Molecules are chosen to fill series, and some have never been made.", "series": ["Loss of NHMe from MMe2(NHMe) as a radical, in the gas", "Loss of X from AsMe2X as a radical, in the gas", "Loss of NHMe from As(NHMe)Z2 as a radical, in the gas"], "method": {"program": "The DFT code, in Gaussian basis sets, with all electrons and scalar relativity (X2C).", "structures": "Shapes, conformers and spins were searched with the learned potential OrbMol-v2. The lowest few of each spin were then relaxed in PBE0-D3(BJ), which also gave the harmonic vibrations. That used x2c-TZVPPall on C and H, and the energies' basis on other atoms.", "energies": "Single points on those structures, each with a search for lower electronic states, in x2c-TZVPPall (quadruple zeta from K on) with added diffuse functions, and with no counterpoise correction. Open shells are unrestricted, and so is a singlet where that lowers it. Each species has the spin that is lowest in ωB97M-V, which is the main method. ωB97M(2) is a double hybrid.", "CCSD(T)": "On restricted Hartree–Fock orbitals, in x2c-TZVPPall, plus MP2's change on going to x2c-QZVPPall with added diffuse functions. Hf to Hg instead have cc-pwCVTZ-PP and cc-pwCVQZ-PP, with core potentials. The valence is correlated, with any shells just under it, and the rest is frozen. It isn't extrapolated to a complete basis.", "thermal_terms": "An ideal gas at 1 bar, of rigid rotors with PBE0-D3(BJ)'s unscaled harmonic vibrations. The entropy of modes under about 100 cm⁻¹ is damped by Grimme's formula. Only one conformer counts, so entropies and free energies of floppy molecules are rough. All the methods share these terms, and the spin–orbit shift.", "charges_and_bond_orders": "Intrinsic charges and spin populations come from the DFT code's own form of intrinsic atomic orbitals, and bond orders are Wiberg–Mayer indices in similar orbitals.", "spin_orbit_coupling": "Only degenerate radicals' first-order lowering is counted, from their PBE0 orbitals, or for a free atom from the DFT code's built-in PBE atom."}, "check_against_measurements": "This reaction counts as unchecked, as the check had too few cases like it. On 36 measured main-group bond enthalpies (nearly all to H, halogens or alkyls, and none of them to Ga or In), ωB97M-V is off by a mean of 10 kJ/mol (3.1%), and passes the marks that were set beforehand.", "check_of_the_search": "Of 139 random reactions that were searched again, with 2.5 times the effort and other random starts, 0 of 263 species and 2 of 32 saddles came out over 4 kJ/mol lower. The largest fall in a barrier was 41 kJ/mol (13%). The reaction enthalpies moved by a mean of 0.1 kJ/mol (0.04%). That leaves out 1 whose repeat hadn't ended.", "products_less_reactants": {"enthalpy_at_298_K_kJ_per_mol": {"ωB97M-V": 260.7, "PBE0-D3(BJ)": 252.2, "r²SCAN-D4": 239.0, "ωB97M(2)": 271.5, "CCSD(T)": 264.1}, "agreement": "The 5 values agree on its sign. They span 33 kJ/mol, or 12% of ωB97M-V's.", "its_parts_kJ_per_mol": {"ωB97M-V electronic energy": 275.0, "spin–orbit shift": 0.0, "PBE0-D3(BJ) zero-point energy": -17.8, "heating to 298 K": 3.5}, "PBE0-D3(BJ)_entropy_at_298_K_J_per_mol_K": 178, "ωB97M-V_Gibbs_energy_at_1_bar_kJ_per_mol": {"298 K": 208, "500 K": 172, "700 K": 136}, "D3(BJ)_dispersion's_part_of_PBE0's_value_kJ_per_mol": 11.8}, "the_broken_bond_in_PBE0-D3(BJ)": {"ligand": "NHMe", "distances_Å": {"As–N": 1.852}, "bond_order": 0.92, "relaxed_force_constant_N_per_m": 280, "ligand's_intrinsic_charge_e": -0.29, "ligand's_Bader_charge_e": -0.49, "electronic_energy_to_part_the_unrelaxed_fragments_kJ_per_mol": 271, "their_relaxation_afterwards_kJ_per_mol": {"the rest": -1, "the ligand": -5}}, "ceilings_on_the_rate": {"method": "A rough ceiling, as no path was searched: the equilibrium constant, times the rate at which the two products would rejoin if every collision of hard spheres 5 Å across did so, and at most kT/h. A barrier to rejoining, a change of spin or the need to line up makes the real rate lower, perhaps by powers of ten. It's the forward rate alone, in the high-pressure limit, so a small molecule at a reactor's pressure can be far slower, and a surface far faster. The rates aren't checked against measurements, and an error of 10 kJ/mol changes one 8-fold at 300 °C. The methods share their entropies, whose error can be tenfold too, and isn't in the spread.", "200 °C": {"log10_of_the_rate_per_s": {"ωB97M-V": -9.6, "PBE0-D3(BJ)": -8.6, "r²SCAN-D4": -7.2, "ωB97M(2)": -10.8, "CCSD(T)": -9.9}, "spread_across_methods_in_powers_of_ten": 3.6, "in_ωB97M-V": {"set_by": "the products' parting", "ΔH_kJ_per_mol": 260, "log10_of_the_prefactor_of_exp(−ΔH/RT)_per_s": 19.1}}, "300 °C": {"log10_of_the_rate_per_s": {"ωB97M-V": -4.6, "PBE0-D3(BJ)": -3.8, "r²SCAN-D4": -2.6, "ωB97M(2)": -5.6, "CCSD(T)": -4.9}, "spread_across_methods_in_powers_of_ten": 3.0, "in_ωB97M-V": {"set_by": "the products' parting", "ΔH_kJ_per_mol": 259, "log10_of_the_prefactor_of_exp(−ΔH/RT)_per_s": 19.0}}, "400 °C": {"log10_of_the_rate_per_s": {"ωB97M-V": -1.1, "PBE0-D3(BJ)": -0.5, "r²SCAN-D4": 0.6, "ωB97M(2)": -2.0, "CCSD(T)": -1.4}, "spread_across_methods_in_powers_of_ten": 2.5, "in_ωB97M-V": {"set_by": "the products' parting", "ΔH_kJ_per_mol": 258, "log10_of_the_prefactor_of_exp(−ΔH/RT)_per_s": 18.9}}}, "species": [{"species": "AsMe2(NHMe)", "name": "dimethyl(methylamino)arsine", "formula": "C3H10AsN", "spin": "singlet", "starts_relaxed": {"by the learned potential": 24, "by DFT, until clearly higher": 2}, "in_PBE0-D3(BJ)": {"bonds_to_the_centre": [{"ligand": "Me", "count": 1, "distances_Å": {"As–C": 1.969}, "bond_order": 0.94, "relaxed_force_constant_N_per_m": 234, "ligand's_intrinsic_charge_e": -0.21}, {"ligand": "Me", "count": 1, "distances_Å": {"As–C": 1.957}, "bond_order": 0.96, "relaxed_force_constant_N_per_m": 249, "ligand's_intrinsic_charge_e": -0.19}, {"ligand": "NHMe", "count": 1, "distances_Å": {"As–N": 1.852}, "bond_order": 0.92, "relaxed_force_constant_N_per_m": 280, "ligand's_intrinsic_charge_e": -0.29}], "angles_degrees": {"C–As–C": [96], "C–As–N": [98, 102]}, "centre's_charge_e": {"intrinsic": 0.69, "Bader": 1.11}, "dipole_moment_D": 1.18, "highest_filled_level_eV": -6.53, "orbital_gap_eV": 6.33, "zero_point_energy_kJ_per_mol": 336.9, "entropy_at_298_K_J_per_mol_K": 376, "strongest_harmonic_infrared_bands_[cm⁻¹,km/mol]": [[513, 83], [1124, 55], [2993, 72], [3070, 36], [3149, 27]], "atoms_Å": "As 0.000 0.000 0.000; C -1.286 1.443 -0.376; H -1.270 2.137 0.465; H -1.037 1.985 -1.288; H -2.290 1.026 -0.461; C 1.609 1.084 -0.258; H 1.581 1.633 -1.199; H 1.683 1.795 0.566; H 2.479 0.429 -0.242; C -0.137 -0.238 -2.875; N 0.059 -0.913 -1.610; H 0.577 0.581 -2.972; H -1.143 0.179 -3.021; H 0.061 -0.930 -3.697; H -0.500 -1.750 -1.540"}}, {"species": "AsMe2", "name": "dimethylarsenic", "formula": "C2H6As", "spin": "doublet", "⟨S²⟩_in_ωB97M-V": 0.753, "starts_relaxed": {"by the learned potential": 16, "by DFT, until clearly higher": 1}, "in_PBE0-D3(BJ)": {"bonds_to_the_centre": [{"ligand": "Me", "count": 2, "distances_Å": {"As–C": 1.963}, "bond_order": 1.01, "relaxed_force_constant_N_per_m": 243, "ligand's_intrinsic_charge_e": -0.17}], "angles_degrees": {"C–As–C": [96]}, "centre's_charge_e": {"intrinsic": 0.34, "Bader": 0.58}, "centre's_intrinsic_spin_population": 0.99, "dipole_moment_D": 1.13, "highest_filled_level_eV": -5.79, "orbital_gap_eV": 3.56, "zero_point_energy_kJ_per_mol": 190.6, "entropy_at_298_K_J_per_mol_K": 309, "strongest_harmonic_infrared_bands_[cm⁻¹,km/mol]": [[589, 31], [912, 22], [1459, 19], [3046, 22], [3156, 14]], "atoms_Å": "As 0.000 0.000 0.000; C 1.621 -0.310 -1.063; H 2.457 0.257 -0.650; H 1.878 -1.371 -1.050; H 1.450 0.003 -2.092; C 0.733 -0.680 1.690; H -0.020 -0.608 2.472; H 1.035 -1.723 1.577; H 1.607 -0.094 1.979"}}, {"species": "NHMe", "name": "methylaminyl radical", "formula": "CH4N", "smiles": "C[NH]", "spin": "doublet", "⟨S²⟩_in_ωB97M-V": 0.754}], "run_times": ["search over shapes, conformers and spins, with the learned potential OrbMol-v2, 3 runs (6 to 15 atoms): 15 to 53 s each on 4 vCPUs (AMD EPYC, Intel Xeon).", "PBE0-D3(BJ) relaxations and vibrations, in the DFT code, 3 runs (6 to 15 atoms): 23 to 205 s each on 4 vCPUs (AMD EPYC).", "single points in four functionals, with PBE0's charges and bond orders, in the DFT code, 3 runs (6 to 15 atoms): 20 to 117 s each on 4 vCPUs (AMD EPYC).", "CCSD(T) in a triple-zeta basis, and MP2 in a quadruple-zeta one, in the DFT code (15 atoms): 73 s on 16 vCPUs (AMD EPYC).", "CCSD(T) in a triple-zeta basis, and MP2 in a quadruple-zeta one, in the DFT code (9 atoms): 69 s on 8 vCPUs (AMD EPYC).", "CCSD(T) in a triple-zeta basis, and MP2 in a quadruple-zeta one, in the DFT code (6 atoms): 11 s on 4 vCPUs (AMD EPYC).", "PBE0-D3(BJ) single points of the two unrelaxed fragments, in the DFT code (9 atoms): 8 s on 4 vCPUs (AMD EPYC)."]}